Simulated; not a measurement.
{"formula": "Sr4Al6MoO16", "space_group": "I-4m2", "property": "second-order optical susceptibility", "method": {"name": "r²SCAN perturbation theory to third order, for the electrons at low frequency with the ions held", "program": "The DFT code, with our own scripts for the figures over directions", "known_error": "In our tests on 17 crystals with gaps over 1.5 eV in r²SCAN, a main entry was typically 15% from the one measured with infrared light and at worst 3 times it, in NaNO₂, and small entries were far rougher."}, "notes": ["The response has local fields but no excitons, and keeps r²SCAN's own gap, which is about 3.9 eV on its k-mesh, though a mesh can miss the band edges.", "d is half of χ⁽²⁾, in Voigt's notation with x, y and z along a, b and c. Symmetry, and Kleinman's at low frequency, gives the entries that aren't listed, and all change sign in the inverted crystal.", "A powder's d is Kurtz and Perry's root mean square over orientations, which ignores phase matching. The largest d is a size, without its sign.", "Miller's ratio is the powder's d over the cube of the mean linear susceptibility.", "The remaining notes are on the crystal's structure and ground state.", "In a wide-gap oxide of Ti, V, Nb, Ta, Mo or W, the gap in r²SCAN is typically 0 to 15% below the measured edge of absorption, by our tests."], "caution": "Some of these results are doubtful; see the notes after them.", "structure": {"cell": {"a": 9.409, "c": 9.595}, "sites": [["Sr", "8g", 0.2416, 0.2416, 0], ["Al", "2a", 0, 0, 0], ["Al", "2b", 0, 0, 0.5], ["Al", "8i", 0.2481, 0, 0.254], ["Mo", "2c", 0, 0.5, 0.25], ["O", "8h", 0.3388, 0.8388, 0.25], ["O", "8i", 0.1536, 0, 0.0988], ["O", "8i", 0.1641, 0, 0.4155], ["O", "8i", 0.347, 0, 0.858]], "relaxed_in": "r²SCAN", "starting_structure": "a calculated one from the Materials Project"}, "values": {"powder_d_pm_per_V": 0.58, "largest_d_with_pump_and_harmonic_polarised_alike_pm_per_V": 0.8, "light_polarised_for_that_d": "at θ = 55° from z and φ = 0° from x", "d_pm_per_V": {"d31": 0.69}, "refractive_indices_for_light_polarised": {"across c": 1.625, "along c": 1.632}, "miller_ratio_pm_per_V": 0.131}, "ground_state": {"method": "r²SCAN", "program": "dft", "energy_above_hull_meV_per_atom": 9, "magnetic_order": "none"}, "notes_on_the_results": {"notes": ["A vibration at Γ is imaginary, at 43i cm⁻¹, so in r²SCAN the crystal would distort, unless zero-point motion or heat holds it. The values are for the structure as it stands."]}, "run_times": {"this_property": ["r²SCAN DFPT Raman tensors and χ⁽²⁾ with their ground state (27 atoms, 2×2×2 k-mesh, 3×3×3 k-mesh for the density and further k-points of its own for the field's response): 57 s on 16 vCPUs (AMD EPYC)."]}}